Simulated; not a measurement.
{"formula": "V3C", "space_group": "Pmmn", "property": "orbital make-up of the electronic states", "method": {"name": "r²SCAN, with Löwdin's projections of the states", "program": "our DFT code", "known_error": "In our tests on 61 crystals, our DFT code and VASP agreed within 0.05 eV on a centre and 1 point on a share nine times in ten, but another choice of orbitals often changes a share by 10 to 60% of itself, and typically moves a centre by 0.1 eV, or by 0.3 for an early metal's d and 0.7 for a metal's p."}, "notes": ["Our DFT code projects the states on free atoms' orbitals, made orthogonal by Löwdin's method, and our own script averages over energy, so counts and shares are approximate.", "A shell's centre is the mean energy of the middle 80% of its filled states, over all its element's atoms, and its marks are the means around their 10% and 90% points. Its count includes its share of the bonds, so a formally empty shell has one too.", "Energies are from the Fermi level, and states are counted down to −17 eV. A shell may have gaps between its marks, so its centre is a mean and needn't be a level. Weight in a distant band can pull a mark far out, and the centre too.", "Densities of states are of both spins, and are converged to about 5%, except beside narrow peaks and in dips. Those at the Fermi level are averaged over about 0.1 eV, so beside a steep edge they take in its tail.", "The rest of the states lies in shells that aren't named, such as most elements' outer s, or in no orbital, as between the atoms. Most metals' empty p shells aren't projected on, so their neighbours' counts and shares take in part of that weight."], "structure": {"origin_choice": 2, "cell": {"a": 4.182, "b": 7.876, "c": 2.798}, "sites": [["V", "2a", 0.25, 0.25, 0.0554], ["V", "4e", 0.25, 0.5744, 0.3868], ["C", "2b", 0.25, 0.75, 0.8811]], "relaxed_in": "r²SCAN", "starting_structure": "a calculated one from the Open Quantum Materials Database"}, "values": {"filled_shells": {"V 3d": {"electrons_per_atom": 3.9, "centre_eV": -1.94, "lower_mark_eV": -4.9, "upper_mark_eV": -0.5}, "C 2p": {"electrons_per_atom": 3.3, "centre_eV": -4.43, "lower_mark_eV": -5.7, "upper_mark_eV": -2.4}}, "states_at_the_fermi_level_per_eV_per_atom": 0.56, "mean_states_per_eV_per_atom_in_ranges_from_the_fermi_level": {"−1.5 to 0 eV": 0.95, "−0.3 to 0 eV": 0.53, "0 to 0.3 eV": 0.56, "0 to 1.5 eV": 0.81}, "shares_at_the_fermi_level_percent": {"V 3d": 91, "C 2p": 2, "the rest": 7}, "states_at_the_fermi_level_per_eV_per_atom_of_its_element": {"V 3d": 0.68, "C 2p": 0.054}}, "ground_state": {"method": "r²SCAN", "program": "our DFT code", "energy_above_hull_meV_per_atom": 60, "magnetic_order": "none"}, "notes_on_the_results": {"notes": ["Within 1.5 eV of the Fermi level the density of states, per eV and atom and averaged over about 0.1 eV, is highest (1.39) at −1.35 eV. It stays above half of that from −2.38 to −0.43 eV, which reaches beyond those 1.5 eV. Within 1.5 eV of the Fermi level it is lowest (0.52) at −0.15 eV.", "The remaining notes are on the crystal's structure and ground state.", "Another structure of this formula, one from Alexandria in space group Cmcm, lies 31 meV per atom below the crystal."]}, "run_times": {"this_property": ["Our DFT code, r²SCAN single point with density of states (8 atoms, 585 k-points, 3,312-point k-mesh for the density of states): 11 s on 16 vCPUs (AMD EPYC)."]}}